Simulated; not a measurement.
{"fragment": "Al(CH3)2Cl", "formula": "AlC2H6Cl", "covered_by": "Ir*, 16 in the cell, or 15.6 a nm²", "face": "IrAl(110)", "about": "Part of a network of reactions for the thermal atomic layer deposition of IrAl on itself. The slab was cut from the crystal at rev-vdW-DF2's lattice (a = 3.006 Å), and is 6.5 Å thick, with its lowest 50% of atoms held and Al and Ir outermost. In rev-vdW-DF2 it had the lowest surface energy, by only 1 to 3%, of 8 endings of 5 low-index faces that aren't polar, each in its smallest cell, at chemical potentials midway between those of the film's equilibria with its two neighbouring solids. In rev-vdW-DF2's tests of this slab with Cl, CO and an adatom, a finer k-mesh than the energies' moved an energy of adsorption by up to 0.04 eV (2.2%), a wider cell (where the site was the same) by 0.02 eV (1.0%), and more held layers by 0.08 eV (4.1%), where the percentages are of those energies' mean size.", "method": "Plane-wave PAW DFT in our DFT code. rev-vdW-DF2 made the structures and vibrations, from starts that learned potentials proposed, and r²SCAN+rVV10, optB88-vdW and RPBE are single points on those structures. optB88-vdW is close kin to rev-vdW-DF2, so their agreement shows little. RPBE has no dispersion, so it binds large fragments too weakly, to the slab and to each other. A star marks what is adsorbed. Energies are electronic, with no zero-point energy unless they say so. PET-MAD ran with D3 dispersion. The slab is Al32Ir32, with its lowest 32 atoms held, in a cell of 1.02 nm² by 27.5 Å, with a dipole correction. Its k-mesh is 2×2 shifted for structures and 3×3 for energies, which are extrapolated from a Gaussian smearing of 0.2 eV. Each energy had a search for lower electronic states. rev-vdW-DF2's also tested for a magnet, and the other methods have spin only where it found one. In a bond or a structure the slab's atoms are marked (s) and the layer's (l), and z is from the slab's highest atom under the layer alone. Atoms count as bonded within 1.22 times the sum of their covalent radii plus 0.1 Å, and hollows of different stacking aren't told apart. Wavenumbers are with the slab held still, so by the reduced mass the stretch of a bond to one of its atoms is too low, by up to about half where that atom is much the lighter. The layer is held still too, so the stretch of a heavy atom's bond to one of its light atoms can be several times too low. The layer serves as the surface. Its atoms stay near their places in the lowest arrangement found in which all touch the slab, and none of the slab's moves by over about 1.8 Å. Each energy is taken against that layer alone. Whatever the equation names is added to the whole layer. Whether such a layer would form, or last at a process's temperature, isn't tested here.", "the_layer_alone_in_rev-vdW-DF2": {"copies_by_their_bonds": {"Ir to 1 Al and 2 Ir": 4, "Ir to 2 Al and 2 Ir": 4, "Ir to 2 Al and 1 Ir": 4, "Ir to 1 Al and 1 Ir": 4}, "contacts_of_bonding_length_between_copies": {"Ir–Ir": 44}}, "known_errors": ["Against 9 binding energies of H, O and small molecules on Ru, Rh and Ir, derived from measurements, the mean absolute error was 0.33 eV (29% of the mean size) in rev-vdW-DF2, 0.49 (43%) in r²SCAN+rVV10, 0.33 (29%) in optB88-vdW and 0.29 (25%) in RPBE. In rev-vdW-DF2, all of them were too strong. RPBE's error is mostly that of NH₃ and two alkanes, which it binds too weakly or not at all. In rev-vdW-DF2, 7 differences between them of over 0.2 eV (0.61 on average) were 25% off, and 100% had the right sign. So rev-vdW-DF2 missed our pass mark (0.2 eV and 25%, with differences under 50% off and 85% right in sign). Trends between faces are barely tested. No measured case had a halogen, a precursor or a large ligand, or was on Mo or a compound.", "In all 26 whole reactions that were checked against tabulated enthalpies (of metal halides, carbonyls and RuO₄), all four methods put the way from the gaseous precursor to the film too far uphill, by a mean 1.6 to 1.9 eV a molecule (47% to 57% of the mean size). Their spread doesn't show this error, and how it's shared among the steps is unknown.", "That check is of clean faces. Among spectators only two values were checked, water's binding among O on Ru and CO's barrier to burning among O on Rh (with 0.44 of a layer, against the measured 0.5), and the mean absolute error was 0.18 eV (20% of the mean size) in rev-vdW-DF2, 0.33 (37%) in r²SCAN+rVV10, 0.18 (21%) in optB88-vdW and 0.27 (30%) in RPBE. These are too few for a pass.", "A lower arrangement may exist. A fragment that is no step's reactant has seldom had such a start.", "Of 161 random states and tops on covered faces, a search twice as long from another seed found one lower by over 0.1 eV for 29 (18%), by 1.12 eV at most, and only a higher one for 25. It found one for 1 of the 2 that had none.", "In 14 random cases with no spin in the narrower cells, VASP's r²SCAN+rVV10 gave the saddles' heights over their two ends within 0.008 eV of this program's on average (1.0% of their mean size), and 0.04 eV at worst."], "search": "The learned potential PET-MAD relaxed 112 starts, and then 64 changes to the lowest. The starts brought the free molecule down onto the layer, and as that could bond its centre to the surface, 48 more were docked. Another learned potential relaxed the lowest again, with more starts. DFT relaxed 5 of the proposed structures.", "reaction": "Al(CH3)2Cl(g) → Al(CH3)2Cl*", "its_energy_eV": {"covered": {"rev-vdW-DF2": -2.47, "r²SCAN+rVV10": -2.87, "optB88-vdW": -2.4, "RPBE": -1.12, "range": "1.75 eV, 79% of their mean size (0.47 eV without RPBE)", "signs": "agree"}, "clean": {"rev-vdW-DF2": -1.93, "r²SCAN+rVV10": -2.2, "optB88-vdW": -1.87, "RPBE": -0.87}}, "rise_from_the_clean_face_eV": {"rev-vdW-DF2": -0.54, "r²SCAN+rVV10": -0.67, "optB88-vdW": -0.54, "RPBE": -0.26, "range": "0.41 eV, 82% of their mean size (0.13 eV without RPBE)", "signs": "agree"}, "in_rev-vdW-DF2": {"bonded": "Al to 2 Ir; C to 1 Ir; H to 1 Ir; Cl to 1 Ir", "bonded_on_the_clean_face": "Al to 2 Al and 2 Ir; C to 1 Ir; Cl to 1 Al", "bonds_to_the_slab_Å": {"Al1–Ir(l)": [2.44, 2.5], "C2–Ir(l)": [2.12], "H5–Ir(l)": [1.93], "Cl10–Ir(l)": [2.48]}, "own_bonds_Å": {"C2–H5": 1.16, "Al1–C6": 1.95, "Al1–Cl10": 2.31}, "bader_charge_e": 0.7, "bader_charges_e": {"Al1": 2.18, "C2": -0.23, "C6": -0.71, "Cl10": -0.63}, "work_function_eV": {"the_layer_alone": 5.6, "with_it": 5.01}, "wavenumbers_cm-1": "62 79 85 94 114 157 185 192 206 266 317 326 464 633 647 667 749 846 1166 1272 1315 1394 1401 1454 2307 2900 2936 2997 3016 3021", "structure_Å": "Al1 0.00 0.00 4.26; C2 0.09 -2.63 4.14; H3 -0.81 -2.84 4.74; H4 0.89 -2.21 4.76; H5 0.50 -3.71 3.98; C6 -0.91 0.13 5.99; H7 -1.97 -0.11 5.88; H8 -0.82 1.15 6.38; H9 -0.47 -0.56 6.73; Cl10 2.26 0.36 4.60; Ir(l) -0.48 -1.58 2.39; Ir(l) -0.27 1.27 2.20; Ir(l) 0.79 -3.88 2.07; Ir(l) 2.38 1.31 2.31"}, "doubts": ["Some of these results are doubtful; see the notes after them."], "notes_on_the_results": {"doubts": ["In rev-vdW-DF2 2 of 5 starts of Al(CH3)2Cl* didn't stay as they were. The lowest of those became Al(CH3)Cl* + CH3*, 0.02 eV above the given state, which may be short-lived.", "On PET-MAD 15 of 112 starts of Al(CH3)2Cl* broke up, so it may split as it lands. Its state is only the lowest that stayed whole."]}, "run_times": ["a search for a fragment's layers with the learned potential PET-MAD (84 atoms): 1,103 s on 16 vCPUs (AMD EPYC).", "anneals by molecular dynamics, and relaxations with a learned potential, and not DFT (80 atoms): 140 s on one shared H100.", "relaxations with a learned potential, and not DFT, 2 runs (80 to 90 atoms): 1 to 30 s each on one shared H100.", "rev-vdW-DF2 relaxation of a slab in our DFT code, 8 runs (80 to 90 atoms): 116 to 693 s each on 16 vCPUs (AMD EPYC, Intel Xeon).", "rev-vdW-DF2 single point on a slab in our DFT code, with a search for lower electronic states, 4 runs (80 to 90 atoms): 33 to 814 s each on 16 vCPUs (AMD EPYC, Intel Xeon).", "a search for a fragment's poses with the learned potential PET-MAD (90 atoms): 1,104 s on 16 vCPUs (Intel Xeon).", "r²SCAN+rVV10 single point on a slab in our DFT code, with a search for lower electronic states, 2 runs (80 to 90 atoms): 151 to 196 s each on 16 vCPUs (AMD EPYC, Intel Xeon).", "optB88-vdW single point on a slab in our DFT code, with a search for lower electronic states, 2 runs (80 to 90 atoms): 67 to 151 s each on 16 vCPUs (Intel Xeon).", "RPBE single point on a slab in our DFT code, with a search for lower electronic states, 2 runs (80 to 90 atoms): 55 to 81 s each on 16 vCPUs (Intel Xeon).", "rev-vdW-DF2 force constants of an adsorbate by finite differences in our DFT code, 2 runs (90 atoms): 544 to 1,291 s each on 16 vCPUs (AMD EPYC, Intel Xeon)."]}